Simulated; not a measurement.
{"formula": "Li2CdCl4", "space_group": "Imma", "property": "band gap", "method": {"name": "HSE06, without phonons or spin–orbit coupling, but for the values that name the coupling", "program": "dft"}, "caution": "The crystal's structure or ground state is in some doubt; see the notes after the results.", "values": {"band_gap_eV": 5.14, "gap_type": "direct", "valence_top_at": "Γ", "conduction_bottom_at": "Γ", "least_direct_gap_eV": 5.14, "band_gap_with_spin_orbit_eV": 5.14}, "structure": {"cell": {"a": 7.448, "b": 7.665, "c": 10.566}, "sites": [["Li", "4c", 0.25, 0.25, 0.25], ["Li", "4e", 0, 0.25, 0.6407], ["Cd", "4a", 0, 0, 0], ["Cl", "8h", 0, 0.0173, 0.2448], ["Cl", "8i", 0.2467, 0.25, 0.0036]], "relaxed_in": "r²SCAN", "starting_structure": "a calculated one from the Materials Project"}, "ground_state": {"method": "r²SCAN", "program": "dft", "energy_above_hull_meV_per_atom": 0, "band_gap_eV": 4.39, "magnetic_order": "none"}, "notes_on_the_results": {"notes": ["Spin–orbit coupling doesn't change the gap in r²SCAN on this structure, and so is taken not to change HSE06's.", "The remaining notes are on the crystal's structure and ground state.", "Learned potentials relaxed some other structures of this formula and put them higher, and DFT didn't calculate them, so one may still be lower."], "on_the_method": {"known_error": "In our tests on ten ionic halides to which it gave 4 to 6 eV, HSE06 was 1.1 to 2.6 eV narrower than the measured band gap."}}, "run_times": {"this_property": ["HSE06 single point with band energies (14 atoms, 16 k-points, bands at 3 k-points): 19 s on 16 vCPUs (Intel Xeon).", "r²SCAN+SOC single point with band energies (14 atoms, 3×3×3 k-mesh, with a search for the band edges over many further k-points): 11 s on 16 vCPUs (Intel Xeon).", "Together these used 8.0 vCPU-minutes.", "Of these, the runs added for a study of the band edges with spin–orbit coupling (methods run: r²SCAN+SOC) used 2.9 vCPU-minutes.", "A calculation may also rest on runs that weren't added for it."]}}